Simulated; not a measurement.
{"formula": "AgPd(IO3)3", "space_group": "P-1", "property": "an insulator's quasiparticle gap, as photoemission measures it", "method": {"name": "G₀W₀, starting from the crystal as relaxed in r²SCAN", "program": "dft", "settings": {"start": "r²SCAN"}, "as_run": ["G₀W₀ from r²SCAN, by the DFT code, on the structure that r²SCAN relaxed in the DFT code, with the screening's full dependence on frequency and without spin–orbit coupling or phonons."], "by_quantity": ["band gap, least direct gap: G₀W₀ from r²SCAN"], "in_general": "One step of many-body perturbation theory corrects a starting functional's band edges for screened exchange and correlation. Excitons, phonons and spin–orbit coupling, which usually lower absorption edges, are left out. Started from r²SCAN it averaged 0.1 eV above 24 simple solids' measured gaps, and started from HSE06 0.3, scattering by 0.2. From r²SCAN, shallow filled d levels left gaps too narrow, by 1.4 eV in CuCl and 0.5 in ZnO, probably partly because our basis is incomplete. The DFT code calculates the quasiparticle levels. Our own scripts extrapolate them in plane waves and k-points, interpolate the corrections onto the crystal's denser bands, and for heavy atoms may estimate spin–orbit coupling from its effect in r²SCAN."}, "notes": ["G₀W₀ from r²SCAN, by the DFT code, on the structure that r²SCAN relaxed in the DFT code, with the screening's full dependence on frequency and without spin–orbit coupling or phonons."], "values": {"band_gap_by_G₀W₀_from_r²SCAN_in_eV": 3.5, "least_direct_gap_by_G₀W₀_from_r²SCAN_in_eV": 3.55, "excess_of_the_least_direct_gap_over_the_band_gap_by_G₀W₀_from_r²SCAN_in_eV": 0.05}, "structure": {"cell": {"a": 7.385, "b": 8.078, "c": 8.519, "alpha": 63.18, "beta": 76.7, "gamma": 82.74}, "sites": [["Ag", "2i", 0.3085, 0.164, 0.1635], ["Pd", "1a", 0, 0, 0], ["Pd", "1b", 0, 0, 0.5], ["I", "2i", 0.2588, 0.6448, 0.7632], ["I", "2i", 0.2815, 0.2054, 0.5992], ["I", "2i", 0.3045, 0.7114, 0.2145], ["O", "2i", 0.0817, 0.2222, 0.7703], ["O", "2i", 0.107, 0.861, 0.7236], ["O", "2i", 0.137, 0.2272, 0.438], ["O", "2i", 0.2198, 0.56, 0.0018], ["O", "2i", 0.2724, 0.9329, 0.014], ["O", "2i", 0.3253, 0.4466, 0.5065], ["O", "2i", 0.3319, 0.828, 0.3469], ["O", "2i", 0.4512, 0.3282, 0.8649], ["O", "2i", 0.4781, 0.764, 0.6874]], "relaxed_in": "r²SCAN", "starting_structure": "a measured one from the Crystallography Open Database"}, "notes_on_the_results": {"notes": ["Band gap by G₀W₀: 3.50 eV, indirect, from Γ to the zone-boundary point k = (0.5, 0, 0). The least direct gap is 3.55 eV, at the zone-boundary point k = (0.5, 0, 0). Other k-points, in another valley or along a flat band, lie so near an edge in energy that whether the gap is direct is too close to tell. Taken at face value, the valence band is about as high at the zone-boundary point k = (0, 0.5, 0) as at Γ, and the conduction band is about as high at the zone-boundary point k = (0.5, 0, 0.5) as at the zone-boundary point k = (0.5, 0, 0). In r²SCAN the valence-band top is at the zone-boundary point k = (0, 0.5, 0), where G₀W₀'s band is too near its own top to tell which is higher. In r²SCAN the conduction-band bottom is at the zone-boundary point k = (0.5, 0, 0.5), where G₀W₀'s band is too near its own bottom to tell which is lower. Here k is in the reciprocal axes of the conventional cell.", "In r²SCAN, G₀W₀'s two edge states lie 1.94 eV apart. That is 0.07 eV more than r²SCAN's gap, so they aren't both r²SCAN's own band edges. With bare exact exchange in place of r²SCAN's exchange and correlation they would lie 12.0 eV apart, so screening takes back 8.5 eV. The quasiparticles' weights Z are 0.73 at the top and 0.75 at the bottom.", "Convergence: 12 k-points, with the screening and the empty bands cut off at 100 eV, give an unconverged 3.50 eV. Extrapolating the mesh, from 8 and 12 points, changes that by −0.01 eV. Extrapolating the basis, by runs with harder PAW files and cutoffs of up to 260 eV on a coarser mesh, and by a remainder that is fitted to higher cutoffs in small cells, changes it by +0.01 eV. The numerical error is about ±0.06 eV, mostly from the basis."], "on_the_method": {"caveats": ["The numerical error is about ±0.06 eV, mostly from the basis."], "uncertainty_of_the_calculation": {"band gap": "0.06 eV"}}}, "run_times": {"this_calculation": ["G₀W₀@r²SCAN quasiparticle energies with their ground state, 3 runs (28 atoms): from 36 s (2×2×2 k-mesh, 1,144 bands, 100 eV screening cutoff) to 77 s (12 k-points, 1,144 bands, 100 eV screening cutoff) on 16 vCPUs, summing to 2.6 min.", "G₀W₀@r²SCAN quasiparticle energies with their ground state, 2 runs (28 atoms, 2 k-points): 23 s (1,144 bands, 100 eV screening cutoff) and 49 s (1,220 bands, 105 eV screening cutoff) on 4 vCPUs (AMD EPYC).", "G₀W₀@r²SCAN quasiparticle energies with their ground state (28 atoms, 2 k-points, 4,342 bands, 260 eV screening cutoff): 82 s on 60 vCPUs (AMD EPYC).", "r²SCAN single point with band energies (28 atoms, 3×3×3 k-mesh, bands at 5 k-points): 9 s on 16 vCPUs (AMD EPYC).", "r²SCAN+SOC single point with band energies (28 atoms, 3×3×3 k-mesh, with a search for the band edges over many further k-points): 51 s on 16 vCPUs (AMD EPYC).", "Together these used 2.4 vCPU-hours."]}}